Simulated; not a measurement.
{"formula": "KAlMo2O8", "space_group": "P-3m1", "property": "band gap under pressure", "method": {"name": "r²SCAN, from cells of slightly less and more volume with the shape and atoms relaxed, at 0 K", "program": "dft", "known_error": "In our tests of r²SCAN on nine mostly stiff crystals without moments, the gap's dE/d ln V was on average 1.0 eV from the measured one and its dE/dP 7 meV per GPa, though a soft crystal's error per GPa can be many times that."}, "notes": ["The remaining notes are on the crystal's structure and ground state.", "In a wide-gap oxide of Ti, V, Nb, Ta, Mo or W, the gap in r²SCAN is typically 0 to 15% below the measured edge of absorption, by our tests."], "caution": "Some of these results are doubtful; see the notes after them.", "values": {"gap_slope_with_pressure_meV_per_GPa": 3.7, "gap_slope_with_log_volume_eV": -0.13, "least_direct_gap_slope_with_log_volume_eV": -0.13, "hydrostatic_bulk_modulus_GPa": 34.3}, "structure": {"cell": {"a": 5.554, "c": 7.024}, "sites": [["K", "1a", 0, 0, 0], ["Al", "1b", 0, 0, 0.5], ["Mo", "2d", "1/3", "2/3", 0.2618], ["O", "2d", "1/3", "2/3", 0.0166], ["O", "6i", 0.158, 0.842, 0.341]], "relaxed_in": "r²SCAN", "starting_structure": "a calculated one from the Materials Project"}, "ground_state": {"method": "r²SCAN", "program": "dft", "energy_above_hull_meV_per_atom": 0, "band_gap_eV": 4.36, "magnetic_order": "none"}, "notes_on_the_results": {"notes": ["With 2% less and more volume (steps of 0.02 in ln V), and the shape and atoms relaxed, the pressure changes by +0.75 and −0.62 GPa, which is a bulk modulus of 34.3 GPa. Each 1% of volume changes a by 0.12% and c by 0.77%.", "The r²SCAN gap changes by +2 meV when squeezed and by −3 meV when stretched, so dE/d ln V is −0.13 eV and dE/dP is 3.7 meV per GPa.", "The gap stays direct, so the least direct gap has nearly the same slope.", "A slope of under 1 eV in the volume is within the method's error, so even its sign is unsure."]}, "run_times": {"this_property": ["r²SCAN relaxation in a fixed cell, 5 runs (12 atoms, 288 k-points): from 9 s (2 steps) to 13 s (6 steps) on 16 vCPUs (AMD EPYC), summing to 53 s.", "r²SCAN single point with band energies, 3 runs (12 atoms, 4×4×4 k-mesh): from 9 s to 10 s (both of those: bands at 29 k-points) on 4 vCPUs (AMD EPYC), summing to 29 s.", "Together these used 16 vCPU-minutes."]}}